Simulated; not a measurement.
{"formula": "HfMnGe2", "space_group": "Pbam", "property": "magnetic ground state among collinear orders", "method": {"name": "r²SCAN", "program": "dft", "known_error": "On metals of V to Ni other than oxides and halides in our tests, it told rightly whether a magnet has a net moment or is an antiferromagnet in 82 of 96, made strong magnets' net moments 14% too large on average, and gave moments to 13 of 22 that have no magnetic order. Its competing phases and elements may have used any of our builds. Put on one zero, their energies agreed within 0.13 meV per atom in nine of ten, but about one magnetic run in fifty ended in another state."}, "notes": ["The moments are spins alone, and a site's is that within a sphere whose radius is about 0.4 of its atom's shortest bond.", "A label such as Mn1 counts that element's sites, in the structure's order.", "The values with spin–orbit coupling rest on a further run, with no atom moved and the spins started along c. All the others leave it out.", "Plain r²SCAN's moments in the antiferromagnetic metals that we tested were about right where the measured ones are large, but 1 to 2 μB too high where those are about 2 μB or less. Plain r²SCAN also gives moments, small or large, to many metals that have no magnetic order."], "caution": "Some of these results are doubtful; see the notes after them.", "structure": {"cell": {"a": 9.359, "b": 10.26, "c": 8.004}, "sites": [["Hf", "4g", 0.1661, 0.1811, 0], ["Hf", "8i", 0.1712, 0.4538, 0.2458], ["Mn", "4e", 0, 0, 0.2467], ["Mn", "8i", 0.0842, 0.7522, 0.2526], ["Ge", "4g", 0.0407, 0.6184, 0], ["Ge", "4g", 0.1321, 0.8991, 0], ["Ge", "4h", 0.0357, 0.6159, 0.5], ["Ge", "4h", 0.1286, 0.9081, 0.5], ["Ge", "8i", 0.1671, 0.1823, 0.3425]], "relaxed_in": "r²SCAN", "starting_structure": "a calculated one from the Materials Project"}, "values": {"magnetic_order": "antiferromagnetic", "kind_of_order_is_decided_in_this_method": true, "net_moment_μB_per_formula_unit": 0.0, "site_moments_μB": {"Mn1": [2.81, -2.81], "Mn2": [2.96, -2.96], "Ge3": [0.04, -0.04], "Ge4": [0.08, -0.08], "Ge5": [0.09, -0.09]}, "with_spin_orbit": {"sizes_of_spin_moments_μB": {"Mn": {"from": 2.81, "to": 2.96}}}, "without_it_on_the_same_k_points": {"sizes_of_spin_moments_μB": {"Mn": {"from": 2.82, "to": 2.96}}}, "list_of_orders": [{"order": "the ground state's order (spins opposed in none of the Mn1–Mn2 pairs at 2.67 Å, all of the Mn1–Mn1 pairs at 3.93 Å, none of the Mn2–Mn2 pairs at 3.97 Å and none of the Mn1–Mn2 pairs at 4.67 Å)", "energy_meV_per_magnetic_atom": -28}, {"order": "spins opposed in none of the Mn1–Mn2 pairs at 2.67 Å, all of the Mn1–Mn1 pairs at 3.93 Å, none of the Mn2–Mn2 pairs at 3.97 Å and all of the Mn1–Mn2 pairs at 4.67 Å", "energy_meV_per_magnetic_atom": -7.7}, {"order": "parallel spins", "energy_meV_per_magnetic_atom": 0}, {"order": "spins opposed in all of the Mn1–Mn2 pairs at 2.67 Å, none of the Mn1–Mn1 pairs at 3.93 Å, none of the Mn2–Mn2 pairs at 3.97 Å and all of the Mn1–Mn2 pairs at 4.67 Å", "energy_meV_per_magnetic_atom": 87}]}, "ground_state": {"method": "r²SCAN", "program": "dft", "energy_above_hull_meV_per_atom": 11}, "notes_on_the_results": {"notes": ["By their coarse meshes of k-points, the list's energies can be several meV off.", "Spins are parallel out to 2.66 Å, and opposed in all of the Mn1–Mn1 pairs at 3.95 Å and in none of the Mn2–Mn2 pairs at 3.96 Å. The spins form (001) layers 4.0 Å apart, two up and two down.", "This is the lowest state found from 23 collinear starts. The list's distances and energies, per Mn, are from rougher runs with fewer k-points, on the structure relaxed from parallel spins. With the two compared states relaxed and with the full k-points, this state lies 28 meV per Mn below parallel spins. The list leaves out further states, from +5.7 up."]}}